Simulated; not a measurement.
{"formula": "AlAs", "space_group": "F-43m", "property": "a dopant's or impurity's charge states, levels and formation energy", "of": {"defect": "Ru on Al's site"}, "series": ["Guests on Al's site in AlAs (F-43m)", "Ru on Al's site in different crystals"], "results": {"r²SCAN": {"method": {"name": "r²SCAN supercell at one k-point, searched from several starting structures in PBEsol, corrected for its size, and set against HSE06's band edges, with the energies of the states that are stable or nearly so from a larger supercell of 128 atoms", "program": "VASP 6.6.1 for the supercells and the alignment of the band edges, and our DFT code for the host's permittivities, gap in HSE06 and competing phases, with our own scripts for the search, the relaxations and the size correction", "known_error": "As it's run here, against 33 measured levels of 4d and 5d metals on a site (21 in Si or Ge), this method was 0.18 eV off on average, or 14% of the gap (35% at worst), and mostly too high, where guessing mid-gap is 26% off. Any that it didn't find in the gap (5) count as at its edge. That passed our mark. The tests of the method as it's run here weren't blind: the calculation, and our rules for which values count, were refined after results on those cases had been seen, though nothing was fitted to them. Formation energies were checked only for 8 interstitial 3d metals in Si, and were 0.43 eV (16%) from measured ones on average, and mostly too low.", "formation_energies": "They are VASP's, all shifted by under 0.01 eV, which is our DFT code's difference from it on single points at a charge of 0, each with its own elements. That is because VASP's PAW files here are lighter."}, "values": {"host_band_gap_in_HSE06_eV": 2.09, "stable_charges": [1, 0, -1], "transition_levels": [{"charges": "+1/0", "above_valence_band_eV": 1.02, "below_conduction_band_eV": 1.07}, {"charges": "0/-1", "above_valence_band_eV": 1.63, "below_conduction_band_eV": 0.46}], "formation_energy_with_fermi_level_at_valence_band_top_eV": {"+1": 1.67, "0": 2.68, "-1": 4.32, "-2": 6.48, "-3": 9.37}, "formation_energy_with_fermi_level_in_mid_gap_eV": 2.68, "growth_for_these_energies": {"favours_the_defect": "most", "chemical_potentials_from_elements_at_0_K_eV": {"Ru": -0.6, "Al": -0.88}, "in_equilibrium_with": ["solid RuAs₂ from the Materials Project", "solid Ru₂Al₃ from the Materials Project"]}, "unpaired_electrons": {"+1": 0, "0": 1, "-1": null}, "capture_of_a_carrier": {"charge_before": 1, "captures": "electron", "zero_phonon_line_eV": 1.07, "relaxation_energy_eV": 0.23, "mean_phonon_energy_meV": 33, "huang_rhys_factor": 7.1, "classical_barrier_to_nonradiative_capture_eV": 0.77, "emission_peak_if_radiative_eV": 0.84, "emission_width_at_300_K_eV": 0.27}}, "bader_charges": {"method": "Bader's partition of r²SCAN's density in our DFT code, on VASP's structures and spins, in units of e. They are usually much smaller than formal charges.", "by_the_cell's_charge": {"+1": {"guest": 0.18, "atom_that_it_replaces": 2.11, "nearest_neighbours": [{"element": "As", "count": 4, "mean_charge": -1.45, "in_the_perfect_crystal": -2.11}]}, "0": {"guest": 0.16, "atom_that_it_replaces": 2.11, "nearest_neighbours": [{"element": "As", "count": 4, "mean_charge": -1.59, "in_the_perfect_crystal": -2.11}]}, "−1": {"guest": 0.12, "atom_that_it_replaces": 2.11, "nearest_neighbours": [{"element": "As", "count": 4, "mean_charge": -1.72, "in_the_perfect_crystal": -2.11}]}}}, "second_code": {"method": "Our DFT code repeated the stable states in r²SCAN as single points on VASP's structures and spins, with its own PAW files and its own energies of the elements. It then searched each for a lower electronic state, with the spin free and the atoms held. The structures, the band edges, any change in a larger supercell and any hydrogen-like estimate are taken from the first calculation, so those aren't checked.", "levels_above_valence_band": {"(+1/0)": {"VASP_eV": 1.02, "dft_eV": 1.0, "difference_as_percent_of_the_gap": -0.6}, "(0/−1)": {"VASP_eV": 1.63, "dft_eV": 1.62, "difference_as_percent_of_the_gap": -0.4}}, "formation_energy_from_the_elements_in_mid_gap": {"VASP_eV": 2.96, "dft_eV": 2.96, "difference_as_percent": -0.1}, "search_by_charge": {"+1": "It found no state more than 0.05 eV lower.", "0": "It found no state more than 0.05 eV lower.", "−1": "It found no state more than 0.05 eV lower."}}, "g0w0": {"method": "Our DFT code ran G₀W₀ from r²SCAN, without spin–orbit coupling, on the host's own cell, with a k-mesh of 4×4×4, and on the defect's closed shells, with the supercell's 54 sites and one k-point. A closed shell's quasiparticle gives the level with the atoms held, and our own code corrects that for the cell's size, taking its charge as a point. VASP's energy of the relaxation that follows is added where an electron leaves, and subtracted where one arrives. A level that takes several electrons at once is the mean of its steps. These levels weren't converged in the cell's size or checked against measurements, and a d or f level can depend strongly on the functional from which G₀W₀ starts.", "host's_gap_eV": 2.4, "levels": {"(+1/0)": {"r²SCAN's_level_as_percent_of_HSE06's_gap": 49, "G₀W₀'s_level_above_its_valence_band_eV": 1.14, "as_percent_of_its_gap": 48, "steps": [{"from_charge": 1, "to_charge": 0, "G₀W₀'s_level_with_the_atoms_held_eV": 1.27, "r²SCAN's_relaxation_energy_eV": 0.23, "change_in_a_larger_supercell_eV": 0.11}]}}}}, "HSE06": {"method": {"name": "HSE06 supercell at one k-point, with the atoms relaxed from where r²SCAN left them after a search in PBEsol, and corrected for its size, with r²SCAN's changes of energy in a larger supercell of 128 atoms", "program": "Our DFT code, after the semilocal runs in VASP 6.6.1, with our own scripts for the search, the relaxations and the size correction", "known_error": "As it's run here, against 33 measured levels of 4d and 5d metals on a site (21 in Si or Ge), this method was 0.12 eV off on average, or 10% of the gap (32% at worst), and mostly too high, where guessing mid-gap is 26% off. Any that it didn't find in the gap (6) count as at its edge. That passed our mark. The tests of the method as it's run here weren't blind: the calculation, and our rules for which values count, were refined after results on those cases had been seen, though nothing was fitted to them."}, "values": {"host_band_gap_eV": 2.09, "stable_charges": [1, 0, -1, -2], "transition_levels": [{"charges": "+1/0", "above_valence_band_eV": 0.88, "below_conduction_band_eV": 1.21}, {"charges": "0/-1", "above_valence_band_eV": 1.5, "below_conduction_band_eV": 0.59}, {"charges": "-1/-2", "above_valence_band_eV": 2.07, "below_conduction_band_eV": 0.02}], "capture_of_a_carrier": {"charge_before": 1, "captures": "electron", "zero_phonon_line_eV": 1.21, "relaxation_energy_eV": 0.23, "mean_phonon_energy_meV": 31, "huang_rhys_factor": 7.5, "classical_barrier_to_nonradiative_capture_eV": 1.05, "emission_peak_if_radiative_eV": 0.98, "emission_width_at_300_K_eV": 0.27}}}, "DD-RSH-CAM": {"method": {"name": "DD-RSH-CAM supercell at one k-point, with the atoms relaxed from where r²SCAN left them after a search in PBEsol, and corrected for its size, with r²SCAN's changes of energy in a larger supercell of 128 atoms", "program": "Our DFT code, after the semilocal runs in VASP 6.6.1, with our own scripts for the search, the relaxations and the size correction", "known_error": "As it's run here, against 31 measured levels of 4d and 5d metals on a site (21 in Si or Ge), this method was 0.17 eV off on average, or 13% of the gap (32% at worst), and mostly too high, where guessing mid-gap is 25% off. Any that it didn't find in the gap (6) count as at its edge. That passed our mark. It gave no value for 2 more. The tests of the method as it's run here weren't blind: the calculation, and our rules for which values count, were refined after results on those cases had been seen, though nothing was fitted to them."}, "values": {"host_band_gap_eV": 2.23, "stable_charges": [1, 0, -1, -2], "transition_levels": [{"charges": "+1/0", "above_valence_band_eV": 0.88, "below_conduction_band_eV": 1.36}, {"charges": "0/-1", "above_valence_band_eV": 1.48, "below_conduction_band_eV": 0.76}, {"charges": "-1/-2", "above_valence_band_eV": 2.04, "below_conduction_band_eV": 0.19}], "capture_of_a_carrier": {"charge_before": 1, "captures": "electron", "zero_phonon_line_eV": 1.36, "relaxation_energy_eV": 0.25, "mean_phonon_energy_meV": 30, "huang_rhys_factor": 8.4, "classical_barrier_to_nonradiative_capture_eV": 1.22, "emission_peak_if_radiative_eV": 1.1, "emission_width_at_300_K_eV": 0.28}}}}, "agreement": "The functionals r²SCAN, HSE06 and DD-RSH-CAM agree that this defect can turn positive (a donor level) or negative (an acceptor level), but not on its charges: in r²SCAN it is stable at a charge of +1, 0 and −1; in HSE06 and DD-RSH-CAM at +1, 0, −1 and −2. A level counts here however deep it is, and needn't dope the crystal. Of the levels that can be compared, (0/−1) differs most: r²SCAN, HSE06 and DD-RSH-CAM put it 78%, 72% and 66% of the way up their gaps, and differ by 12% of the gap. These results aren't independent: the hybrids start from r²SCAN's structures and spins, or from each other's, and try no other charge, and r²SCAN takes HSE06's band edges.", "formation_energy_from_the_elements_in_mid_gap": {"about": "The guest comes from its element at 0 K, and any atom that it replaces returns to its own, so no compound limits their chemical potentials. The Fermi level is in the middle of HSE06's gap, and each method has its own lowest charge there. The elements have r²SCAN's structures and magnetic orders in each method, but for weak moments and moves worth under 0.05 eV, and any change that r²SCAN found in a larger supercell is added in each. Unless it's noted otherwise, the r²SCAN and rev-vdW-DF2 values are VASP's, shifted by our DFT code's difference from it on single points in r²SCAN. The HSE06 value comes from the same code and supercells as its levels, with no dispersion forces. The rev-vdW-DF2 value comes from single points in VASP on r²SCAN's structures and spins, at each charge within 0.5 eV of the lowest in r²SCAN. HSE06's and rev-vdW-DF2's formation energies haven't been checked against measurements. The charge in mid-gap is 0 in r²SCAN, 0 in HSE06, +1 in rev-vdW-DF2. HSE06's value rests on elemental Ru, and a hybrid is poorly suited to a metal with partly filled d bands.", "r²SCAN": {"program": "VASP, shifted towards our DFT code", "charge": 0, "energy_eV": 2.96}, "HSE06": {"program": "our DFT code", "charge": 0, "energy_eV": 2.68, "by_charge_with_fermi_level_at_valence_band_top_eV": {"+1": 1.8, "0": 2.68, "−1": 4.17, "−2": 6.24}}, "rev-vdW-DF2": {"program": "VASP, shifted towards our DFT code", "charge": 1, "energy_eV": 3.0}, "agreement": {"on_the_sign": "they agree", "spread_eV": 0.32, "spread_as_percent_of_the_mean_size": 11}}, "explaining_quantities": {"about": "These are for the first supercell, and the charges that came out stable, except those whose energy is only an estimate. Each functional relaxes from the last one's structure, and stops once it's predicted to gain under 8 meV more (16 in r²SCAN, after its first step), so distances may be a few hundredths of an Å off its own minimum, or still the last one's. One k-point can split bonds that should be equal, by as much as 6% for a soft centre in a narrow gap, and so a splitting of that size doesn't show a real distortion. A guest's move off its site may be false too. Orbitals are Kohn–Sham ones at the supercell's one k-point, which misses the band edges, and count from that functional's own valence-band top with no correction for the cell's charge, so they aren't transition levels. The nearest atoms needn't all be bonded.", "host_band_edges_on_r²SCAN's_structure_with_the_mean_potentials_aligned": {"r²SCAN": {"valence_band_top_eV": 0.0, "conduction_band_bottom_eV": 1.81}, "HSE06": {"valence_band_top_eV": -0.24, "conduction_band_bottom_eV": 1.85}}, "host_static_permittivity_in_r²SCAN_principal_values": [10.2, 10.2, 10.2], "r²SCAN": {"moments_and_shares": "within VASP's atomic spheres", "nearest_atoms_of_the_replaced_atom_Å": {"As": [2.46, 2.46, 2.46, 2.46]}, "by_charge": {"+1": {"nearest_atoms_Å": {"As": [2.4, 2.4, 2.41, 2.41]}, "guest_off_its_site_Å": 0.06, "largest_move_of_a_host_atom_Å": 0.09, "the_cell's_moment_μB": 0, "highest_filled_orbital": {"eV": -0.17, "percent_on_the_guest": 37}, "lowest_empty_orbital": {"eV": 0.98, "percent_on_the_guest": 64}}, "0": {"nearest_atoms_Å": {"As": [2.41, 2.41, 2.42, 2.43]}, "guest_off_its_site_Å": 0.06, "largest_move_of_a_host_atom_Å": 0.1, "the_cell's_moment_μB": 1, "moment_on_the_guest_μB": 0.62, "highest_filled_orbital": {"eV": 0.7, "percent_on_the_guest": 61}, "lowest_empty_orbital": {"eV": 1.39, "percent_on_the_guest": 62}}, "-1": {"is_settled": false, "nearest_atoms_Å": {"As": [2.41, 2.41, 2.45, 2.45]}, "guest_off_its_site_Å": 0.01, "largest_move_of_a_host_atom_Å": 0.09, "the_cell's_moment_μB": 2, "moment_on_the_guest_μB": 1.23, "highest_filled_orbital": {"eV": 1.2, "percent_on_the_guest": 61}, "lowest_empty_orbital": {"eV": 1.71, "percent_on_the_guest": 60}}}}, "HSE06": {"moments_and_shares": "Hirshfeld's and Voronoi's, in our DFT code", "nearest_atoms_of_the_replaced_atom_Å": {"As": [2.46, 2.46, 2.46, 2.46]}, "by_charge": {"+1": {"nearest_atoms_Å": {"As": [2.38, 2.38, 2.38, 2.39]}, "guest_off_its_site_Å": 0.06, "largest_move_of_a_host_atom_Å": 0.11, "the_cell's_moment_μB": 0, "highest_filled_orbital": {"eV": -0.26, "percent_on_the_guest": 3}, "lowest_empty_orbital": {"eV": 1.39, "percent_on_the_guest": 39}}, "0": {"nearest_atoms_Å": {"As": [2.39, 2.39, 2.4, 2.42]}, "guest_off_its_site_Å": 0.07, "largest_move_of_a_host_atom_Å": 0.11, "the_cell's_moment_μB": 1, "moment_on_the_guest_μB": 0.65, "highest_filled_orbital": {"eV": 0.43, "percent_on_the_guest": 32}, "lowest_empty_orbital": {"eV": 1.77, "percent_on_the_guest": 37}}, "-1": {"nearest_atoms_Å": {"As": [2.4, 2.4, 2.45, 2.45]}, "guest_off_its_site_Å": 0.02, "largest_move_of_a_host_atom_Å": 0.12, "the_cell's_moment_μB": 2, "moment_on_the_guest_μB": 1.3, "highest_filled_orbital": {"eV": 0.95, "percent_on_the_guest": 33}, "lowest_empty_orbital": {"eV": 2.14, "percent_on_the_guest": 38}}, "-2": {"nearest_atoms_Å": {"As": [2.44, 2.44, 2.44, 2.44]}, "guest_off_its_site_Å": 0.01, "largest_move_of_a_host_atom_Å": 0.06, "the_cell's_moment_μB": 3, "moment_on_the_guest_μB": 1.92, "highest_filled_orbital": {"eV": 1.42, "percent_on_the_guest": 35}, "lowest_empty_orbital": {"eV": 2.66, "percent_on_the_guest": 12}}}}, "DD-RSH-CAM": {"moments_and_shares": "Hirshfeld's and Voronoi's, in our DFT code", "nearest_atoms_of_the_replaced_atom_Å": {"As": [2.46, 2.46, 2.46, 2.46]}, "by_charge": {"+1": {"nearest_atoms_Å": {"As": [2.37, 2.37, 2.38, 2.38]}, "guest_off_its_site_Å": 0.06, "largest_move_of_a_host_atom_Å": 0.12, "the_cell's_moment_μB": 0, "highest_filled_orbital": {"eV": -0.27, "percent_on_the_guest": 2}, "lowest_empty_orbital": {"eV": 1.61, "percent_on_the_guest": 38}}, "0": {"nearest_atoms_Å": {"As": [2.39, 2.39, 2.41, 2.42]}, "guest_off_its_site_Å": 0.07, "largest_move_of_a_host_atom_Å": 0.12, "the_cell's_moment_μB": 1, "moment_on_the_guest_μB": 0.77, "highest_filled_orbital": {"eV": 0.28, "percent_on_the_guest": 27}, "lowest_empty_orbital": {"eV": 1.92, "percent_on_the_guest": 36}}, "-1": {"nearest_atoms_Å": {"As": [2.41, 2.41, 2.46, 2.46]}, "guest_off_its_site_Å": 0.01, "largest_move_of_a_host_atom_Å": 0.11, "the_cell's_moment_μB": 2, "moment_on_the_guest_μB": 1.49, "highest_filled_orbital": {"eV": 0.8, "percent_on_the_guest": 28}, "lowest_empty_orbital": {"eV": 2.26, "percent_on_the_guest": 36}}, "-2": {"nearest_atoms_Å": {"As": [2.46, 2.46, 2.46, 2.46]}, "guest_off_its_site_Å": 0.01, "largest_move_of_a_host_atom_Å": 0.06, "the_cell's_moment_μB": 3, "moment_on_the_guest_μB": 2.12, "highest_filled_orbital": {"eV": 1.27, "percent_on_the_guest": 30}, "lowest_empty_orbital": {"eV": 2.84, "percent_on_the_guest": 6}}}}}, "structure": {"host": {"relaxed_in": "r²SCAN", "relaxed_by": "our DFT code", "cell": {"a": 5.679}, "sites": [["Al", "4a", 0, 0, 0], ["As", "4c", 0.25, 0.25, 0.25]], "starting_structure": "a measured one from the Crystallography Open Database"}, "defect_in_r²SCAN": {"supercell_vectors_Å": [[-8.518, 0.0, 8.518], [0.0, 8.518, 8.518], [-8.518, 8.518, 0.0]], "the_16_nearest_atoms_from_the_guest_by_charge_Å": {"+1": [["As", 1.4, -1.35, -1.4], ["As", -1.41, -1.35, 1.4], ["As", 1.37, 1.44, 1.36], ["As", -1.37, 1.43, -1.37], ["Al", 0.03, -2.8, 2.86], ["Al", 2.86, -2.8, 0.04], ["Al", -0.04, -2.8, -2.86], ["Al", -2.87, -2.8, -0.05], ["Al", 2.84, 0.04, 2.84], ["Al", -2.85, 0.04, -2.85], ["Al", 2.85, 0.1, -2.86], ["Al", -2.86, 0.1, 2.85], ["Al", -0.05, 2.9, 2.83], ["Al", 2.83, 2.9, -0.05], ["Al", 0.03, 2.9, -2.84], ["Al", -2.84, 2.9, 0.04]], "0": [["As", 1.38, -1.43, -1.37], ["As", -1.37, -1.43, 1.38], ["As", 1.45, 1.27, 1.46], ["As", -1.46, 1.29, -1.46], ["Al", 2.84, 2.75, 0.01], ["Al", 0.01, 2.75, 2.85], ["Al", -2.85, 2.75, -0.02], ["Al", -0.02, 2.75, -2.85], ["Al", 2.83, -0.03, -2.84], ["Al", -2.84, -0.03, 2.84], ["Al", -2.84, -2.88, -0.02], ["Al", -0.02, -2.88, -2.84], ["Al", 2.84, -2.88, 0.02], ["Al", 0.02, -2.88, 2.84], ["Al", -2.88, -0.07, -2.88], ["Al", 2.88, -0.09, 2.88]], "-1, not settled": [["As", 1.35, -1.46, -1.37], ["As", -1.36, -1.46, 1.36], ["As", 1.41, 1.41, 1.43], ["As", -1.42, 1.41, -1.43], ["Al", 2.79, -0.01, -2.8], ["Al", -2.8, -0.01, 2.79], ["Al", 2.81, 2.84, 0.03], ["Al", 2.82, 0.02, 2.83], ["Al", -2.82, 2.84, -0.03], ["Al", -2.83, 0.02, -2.83], ["Al", 0.02, 2.84, 2.82], ["Al", -0.03, 2.84, -2.83], ["Al", 2.82, -2.86, 0.0], ["Al", -2.83, -2.86, -0.01], ["Al", 0.0, -2.86, 2.83], ["Al", -0.01, -2.86, -2.84]]}}}, "notes": {"on all the methods": ["Charges from +1 to −3 were calculated, in a supercell of 54 atoms whose images lie 12.0 Å apart. There, at one mean-value k-point, away from Γ, VASP relaxed 43 defect structures with PBEsol, and then, with r²SCAN, the best at each charge that the defect held. A relaxation stops, often at its first step in the second functional, once it is predicted to gain under 4 meV more in the first or 8 meV in the second (16 after its first step), and that gain is counted. One that runs out of steps may have up to 50 meV left. The size correction (after Kumagai and Oba) uses a static permittivity of 10.3. Of the structures in PBEsol, 16 began from random distortions, at charges of +1, 0, −1 and −2. Where PBEsol left other forms near the best there, the lowest few were relaxed in r²SCAN too. Last, two in PBEsol began from the best structure of a nearby charge. That stage found no clearly lower state that is counted.", "Only the nearest neighbours are listed, so longer bonds may be left out.", "Every value leaves out spin–orbit coupling, which in r²SCAN narrows the host's gap by 0.09 eV (5%).", "The host was relaxed with its symmetry kept. On a coarser k-mesh that both codes took, VASP's gap with the supercell's PAW files differs from our DFT code's in HSE06 by +0.011 eV (+0.5%), and in DD-RSH-CAM by +0.055 eV (+2.5%). The conduction-band bottom is set by our DFT code's gap, so depths below it from VASP's cells would change by as much against VASP's own.", "DD-RSH-CAM's share of exact exchange comes from the electronic permittivity in r²SCAN, and wasn't made self-consistent. Fitted to the screening in the random-phase approximation on r²SCAN's bands, its inverse range is 1.19 Å⁻¹.", "The search can still miss a lower structure. In 91 settled defects of a random sample, twelve further random starting structures at each charge that they held lowered the least energy at some Fermi level by over 0.1 eV in 11, in r²SCAN's first supercell. The median of those falls was 0.4 eV (17% of the gap), and the largest 1.9 eV. Counting unstable charges too, 27 of 424 states fell by over 0.1 eV. This record's values include no such further random structures.", "To scale any error here, 0.1 eV is 4.8% of this crystal's gap in HSE06. The tests and other runs of ours that the methods' notes cite mostly used earlier builds of the programs."], "on r²SCAN": ["Aligned by the mean electrostatic potential, HSE06's valence-band top lies 0.24 eV below r²SCAN's, and its conduction-band bottom 0.05 eV above r²SCAN's, whose gap is 1.81 eV with the supercell's settings. Unless it is said below, a deep level stays put while those edges move, so its depth changes by that edge's shift.", "With r²SCAN, VASP also relaxed the states that are stable or nearly so in a larger supercell, of 128 atoms whose images lie 16.1 Å apart, and corrected them likewise. That changed their energies by +0.01 eV at +1, +0.11 eV at 0, +0.10 eV at −1 and −0.05 eV at −2. The results include those changes, while the structures and the relaxation that follows a capture are the first cell's. Any other charge takes the change of the nearest one that was repeated. Counting from the valence-band top, the first cell alone gave (+1/0) at 0.91 eV; (0/−1) at 1.64 eV. A still larger cell might move (+1/0) and the formation energy by up to as much again, either way.", "At a charge of −1, with two unpaired electrons and 85% of the atoms' spin on one Ru, it has 4 As at 2.41 to 2.45 Å, where Al had 4 As at 2.46 Å. At a charge of 0, with one unpaired electron and 81% of the atoms' spin on one Ru, it has 4 As at 2.42 Å, where Al had 4 As at 2.46 Å. At a charge of +1, it has 4 As at 2.40 Å, where Al had 4 As at 2.46 Å.", "At a charge of +1 the defect can capture an electron from the conduction-band bottom, which frees 1.07 eV. The atoms then move, by 2.6 amu^½ Å in mass-weighted distance, and give 0.23 eV to phonons, so the emission peaks at 0.84 eV. Of that relaxation, 0.04 eV is the correction for the cell's size, mostly for the ions' polarisation beyond it. The motion and its forces are only those within the cell. By the forces that set off that motion, the phonons' mean energy is 33 meV, and so the Huang–Rhys factor is 7.1. That makes the band 0.20 eV wide at half its height in the cold, and 0.27 eV at 300 K. The two states' parabolas cross 0.77 eV up, which is the classical barrier to capture without light. Any error in HSE06's gap passes into these energies. Stiff modes rule the phonons' mean energy, so the Huang–Rhys factor is a lower bound. This isn't the light of a transition within Ru's own d or f shells, which wasn't calculated. In our tests of an earlier version of this method in GaN, emission peaks were 0.15 to 0.9 eV too low, or 4 to 26% of its gap.", "Where Ru has a partly filled d or f shell, its levels are less sure, since r²SCAN misplaces such a shell. The spin isn't settled, since in the first supercell, with no unpaired electrons the charge of −1 lies only about 0.11 eV higher than with two.", "The chemical potentials rest on energies at 0 K in r²SCAN, by our DFT code, of the elements, the host and any competing phases, each relaxed within its symmetry and searched for lower magnetic states in small cells. Those phases were picked from lists of known and predicted crystals by earlier calculations and learned potentials' estimates, so one may have been missed. Unmeasured cells that seem to be only the host with a little of the guest weren't counted."], "on HSE06": ["Our DFT code then relaxed the perfect cell and seven of the defect's structures in HSE06, on the same lattice. The perfect cell's atoms hardly moved. The valence-band top is the perfect cell's highest level, moved by HSE06's step from its k-point to the true top, and the gap of 2.1 eV is HSE06's by our DFT code.", "At each structure's end our DFT code searched for a lower electronic state, with the net spin free. The atoms were held in that search, so it can miss a state that is lower only once they have moved. For the states that count it found none more than 0.03 eV lower.", "With r²SCAN, VASP also relaxed the states that are stable or nearly so in a larger supercell, of 128 atoms whose images lie 16.1 Å apart, and corrected them likewise. That changed their energies by +0.01 eV at +1, +0.11 eV at 0, +0.10 eV at −1 and −0.05 eV at −2. HSE06 wasn't run in that cell, and its energies at those charges are given the same changes. A still larger cell might move a level by up to as much again, either way. Any other charge takes the change of the nearest one that was repeated.", "As the Fermi level rises through the gap, the defect's charge goes from +1 to 0, then −1, then −2. (+1/0) lies 0.88 eV above the valence-band top and 1.21 eV below the conduction-band bottom. (0/−1) lies 1.50 eV above the valence-band top and 0.59 eV below the conduction-band bottom. (−1/−2) lies 2.07 eV above the valence-band top and 0.02 eV below the conduction-band bottom.", "Counting from the valence-band top, the study from r²SCAN's energies, in the same gap, has (+1/0) at 1.02 eV; (0/−1) at 1.63 eV.", "At a charge of −1, with two unpaired electrons and 64% of the atoms' spin on one Ru, it has 4 As at 2.40 to 2.45 Å, where Al had 4 As at 2.46 Å. At a charge of 0, with one unpaired electron and 64% of the atoms' spin on one Ru, it has 4 As at 2.39 to 2.42 Å, where Al had 4 As at 2.46 Å. At a charge of −2, with three unpaired electrons and 64% of the atoms' spin on one Ru, it has 4 As at 2.44 Å, where Al had 4 As at 2.46 Å. At a charge of +1, it has 4 As at 2.38 Å, where Al had 4 As at 2.46 Å.", "The defect's own relaxation in HSE06 gained 0.01 eV at +1, 0.01 eV at 0, 0.01 eV at −1, 0.00 eV at −2 and 0.01 eV at −3.", "At a charge of +1 the defect can capture an electron from the conduction-band bottom, which frees 1.21 eV. The atoms then move, by 2.8 amu^½ Å in mass-weighted distance, and give 0.23 eV to phonons, so the emission peaks at 0.98 eV. Of that relaxation, 0.04 eV is the correction for the cell's size, mostly for the ions' polarisation beyond it. The motion and its forces are only those within the cell. By the forces that set off that motion, the phonons' mean energy is 31 meV, and so the Huang–Rhys factor is 7.5. That makes the band 0.20 eV wide at half its height in the cold, and 0.27 eV at 300 K. The two states' parabolas cross 1.1 eV up, which is the classical barrier to capture without light. Any error in HSE06's gap passes into these energies. Stiff modes rule the phonons' mean energy, so the Huang–Rhys factor is a lower bound. This isn't the light of a transition within Ru's own d or f shells, which wasn't calculated. This hybrid's light, as it's calculated here, wasn't checked against measurement.", "Where Ru has a partly filled d or f shell, its levels are less sure, since its starting structures and spins come from semilocal functionals, and a hybrid too can misplace such a shell. That near the conduction-band bottom, and at so high a charge, (−1/−2) may not lie in the gap at all, given the error of the correction for the cell's size."], "on DD-RSH-CAM": ["Our DFT code then relaxed the perfect cell and seven of the defect's structures in DD-RSH-CAM, on the same lattice. The perfect cell's atoms hardly moved. The valence-band top is the perfect cell's highest level, moved by DD-RSH-CAM's step from its k-point to the true top, and the gap of 2.2 eV is DD-RSH-CAM's by our DFT code. DD-RSH-CAM's share of exact exchange falls from 100% at short range to 12% at long range, which is the inverse of the crystal's electronic permittivity, and is half way between at 0.4 Å.", "At each structure's end our DFT code searched for a lower electronic state, with the net spin free. The atoms were held in that search, so it can miss a state that is lower only once they have moved. For the states that count it found none more than 0.03 eV lower.", "With r²SCAN, VASP also relaxed the states that are stable or nearly so in a larger supercell, of 128 atoms whose images lie 16.1 Å apart, and corrected them likewise. That changed their energies by +0.01 eV at +1, +0.11 eV at 0, +0.10 eV at −1 and −0.05 eV at −2. DD-RSH-CAM wasn't run in that cell, and its energies at those charges are given the same changes. A still larger cell might move a level by up to as much again, either way. Any other charge takes the change of the nearest one that was repeated.", "As the Fermi level rises through the gap, the defect's charge goes from +1 to 0, then −1, then −2. (+1/0) lies 0.88 eV above the valence-band top and 1.36 eV below the conduction-band bottom. (0/−1) lies 1.48 eV above the valence-band top and 0.76 eV below the conduction-band bottom. (−1/−2) lies 2.04 eV above the valence-band top and 0.19 eV below the conduction-band bottom.", "Counting from the valence-band top, the study from r²SCAN's energies, in HSE06's gap of 2.1 eV, has (+1/0) at 1.02 eV; (0/−1) at 1.63 eV. That puts (+1/0) 1.07 eV and (0/−1) 0.45 eV below HSE06's conduction-band bottom.", "At a charge of −1, with two unpaired electrons and 73% of the atoms' spin on one Ru, it has 4 As at 2.41 to 2.46 Å, where Al had 4 As at 2.46 Å. At a charge of 0, with one unpaired electron and 75% of the atoms' spin on one Ru, it has 4 As at 2.39 to 2.42 Å, where Al had 4 As at 2.46 Å. At a charge of −2, with three unpaired electrons and 71% of the atoms' spin on one Ru, it has 4 As at 2.46 Å, where Al had 4 As at 2.46 Å. At a charge of +1, it has 4 As at 2.38 Å, where Al had 4 As at 2.46 Å.", "The defect's own relaxation in DD-RSH-CAM gained 0.01 eV at +1, 0.01 eV at 0, 0.01 eV at −1, 0.01 eV at −2 and 0.02 eV at −3.", "At a charge of +1 the defect can capture an electron from the conduction-band bottom, which frees 1.36 eV. The atoms then move, by 3.0 amu^½ Å in mass-weighted distance, and give 0.25 eV to phonons, so the emission peaks at 1.10 eV. Of that relaxation, 0.04 eV is the correction for the cell's size, mostly for the ions' polarisation beyond it. The motion and its forces are only those within the cell. By the forces that set off that motion, the phonons' mean energy is 30 meV, and so the Huang–Rhys factor is 8.4. That makes the band 0.20 eV wide at half its height in the cold, and 0.28 eV at 300 K. The two states' parabolas cross 1.2 eV up, which is the classical barrier to capture without light. Any error in DD-RSH-CAM's gap passes into these energies. Stiff modes rule the phonons' mean energy, so the Huang–Rhys factor is a lower bound. This isn't the light of a transition within Ru's own d or f shells, which wasn't calculated. This hybrid's light, as it's calculated here, wasn't checked against measurement.", "Where Ru has a partly filled d or f shell, its levels are less sure, since its starting structures and spins come from semilocal functionals, and a hybrid too can misplace such a shell. That near the conduction-band bottom, and at so high a charge, (−1/−2) may not lie in the gap at all, given the error of the correction for the cell's size."]}, "run_times": ["HSE06 single point, with a search for lower states, in our DFT code (54 atoms): 12 s on one H200.", "HSE06 relaxation, with a search for lower states, in our DFT code (54 atoms): 13 s on one H200.", "HSE06 band edges of the host in our DFT code (2 atoms): 5 s on 16 vCPUs (AMD EPYC).", "HSE06 relaxation, with a search for lower states, in our DFT code, 8 runs (54 atoms): 590 to 5,219 s each on 8 vCPUs (AMD EPYC, Intel Xeon).", "DD-RSH-CAM single point, with a search for lower states, in our DFT code (54 atoms): 23 s on one H200.", "DD-RSH-CAM relaxation, with a search for lower states, in our DFT code (54 atoms): 17 s on one H200.", "DD-RSH-CAM band edges of the host in our DFT code (2 atoms): 7 s on 16 vCPUs (AMD EPYC).", "DD-RSH-CAM relaxation, with a search for lower states, in our DFT code, 8 runs (54 atoms): 717 to 2,537 s each on 8 vCPUs (AMD EPYC, Intel Xeon).", "HSE06 single point, with a search for lower states, in our DFT code (54 atoms): 251 s on 8 vCPUs (AMD EPYC).", "DD-RSH-CAM single point, with a search for lower states, in our DFT code (54 atoms): 438 s on 8 vCPUs (AMD EPYC).", "HSE06 single point of a reference in our DFT code, 2 runs (1 to 2 atoms): 7 to 35 s each on 8 vCPUs (AMD EPYC).", "r²SCAN single point, with a search for lower states, in our DFT code, 4 runs (54 atoms): 33 to 75 s each on 8 vCPUs (AMD EPYC).", "r²SCAN single point of a reference in our DFT code, 2 runs (1 to 2 atoms): 3 to 6 s each on 8 vCPUs (AMD EPYC).", "G₀W₀ of the host in our DFT code (2 atoms): 91 s on 16 vCPUs (Intel Xeon).", "G₀W₀ of a doped supercell in our DFT code (54 atoms): 134 s on 16 vCPUs (Intel Xeon)."]}